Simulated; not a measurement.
{"formula": "SrGeTeO6", "space_group": "P-31c", "property": "large polarons", "method": {"name": "r²SCAN, by Fröhlich's model and Feynman's solution of it, from the band masses, the Born charges and the vibrations at Γ", "program": "dft", "known_error": "In our tests on six simple semiconductors and halides, the electrons' coupling lay within 20% of the value that follows from measurements in five (listed by Devreese, arXiv:cond-mat/0004497) and was half of it in CuCl (whose measured phonon we took from memory), and holes, edges of d or f bands and compounds of Pb, Bi or Po weren't tested."}, "notes": ["Spin–orbit coupling is left out. Where an edge is made of the levels of Te, other than s levels, it can change that carrier's mass severalfold, and the other values change with the mass.", "Masses are in electron masses, at the polar phonons' energy from each band edge, and α is the Fröhlich coupling. The model leaves out short-range forces, which can trap a carrier whatever its α.", "Here k is in the reciprocal vectors of the cell that is given.", "The remaining notes are on the crystal's structure and ground state.", "The gap in r²SCAN is typically 20 to 30% too narrow, by our tests."], "structure": {"cell": {"a": 5.079, "c": 10.883}, "sites": [["Sr", "2b", 0, 0, 0], ["Ge", "2c", "1/3", "2/3", 0.25], ["Te", "2d", "2/3", "1/3", 0.25], ["O", "12i", 0.0041, 0.3823, 0.1511]], "relaxed_in": "r²SCAN", "starting_structure": "a calculated one from the Alexandria database"}, "values": {"electron_frohlich_coupling": 2.19, "electron_polaron_binding_meV": 134, "electron_polaron_mass_m_e": 0.76, "hole_frohlich_coupling": null, "hole_polaron_binding_meV": null, "hole_polaron_mass_m_e": null, "mean_longitudinal_polar_phonon_meV": 60}, "ground_state": {"method": "r²SCAN", "program": "dft", "energy_above_hull_meV_per_atom": 0, "magnetic_order": "none"}, "notes_on_the_results": {"notes": ["ε∞ is 3.22 and ε₀ is 9.05, and 1/ε∞ − 1/ε₀, as a mean over directions, is 0.199. The longitudinal polar modes that screen most lie between 21 and 92 meV. One mean stands for them only roughly.", "Electrons, at Γ: the conductivity mass is 0.49, and α uses ⟨√m⟩² = 0.49. Summed over the polar modes, α is 2.19, and with a mean phonon of 59 meV the length √(ħ/2mω) is 11.5 Å. The polaron is bound by 134 meV, and its mass is 0.76.", "Holes, at a point near k = (0.21, 0.17, 0.32): the conductivity mass is 7.3, and α uses ⟨√m⟩² = 6.6. Summed over the polar modes, α is 8.02, and with a mean phonon of 60 meV the length √(ħ/2mω) is 3.1 Å. The polaron is bound by 581 meV, and its mass is 270. With the band's anisotropy, the coupling adds to the polaron's mass, to first order, as α = 8.85 would in a round band. By direction and band, the masses run from about 2.9 to 14 or more, so one mass stands for them only roughly. The polaron's binding and mass are unsure, since so strongly coupled a carrier may well trap itself and hop, which a large polaron's model doesn't describe. None of these numbers for the holes counts as a value, since in r²SCAN another valley, or a flat stretch of the band, lies within 0.05 eV of their edge, and the model leaves that out.", "Each band within 0.12 eV of an edge is calculated out to 0.4 Å⁻¹ from it, and interpolated smoothly between the calculated directions. The conductivity mass is from the carriers' mean squared speed in those bands, by Boltzmann's weights. Their kT is set to two fifths of the phonons' energy, so that a parabolic band's current would be carried at that energy.", "For the coupling and the range of masses, a band is taken as a parabola in each direction, which understates α and the polaron's mass where it flattens further out. Where it doesn't reach the phonons' energy, the parabola is fitted where it comes nearest to that, and is rough. In the coupling, a split-off band counts by its Boltzmann factor at 300 K, or is left out if it's over 0.04 eV away and flat in some direction. A polaron's mass is the conductivity mass times the factor that Feynman's whole solution gives for the ellipsoid that best fits its band."]}, "run_times": {"this_property": ["r²SCAN DFPT Γ-point phonons, permittivity and Born charges with their ground state (18 atoms, 48 k-points, further k-points of its own for the field's response): 67 s on 16 vCPUs (Intel Xeon).", "r²SCAN single point with band energies, 2 runs (18 atoms, 48 k-points): 4 s (bands at 56 k-points) and 28 s (bands at 393 k-points) on 16 vCPUs.", "Together these used 26 vCPU-minutes."]}}